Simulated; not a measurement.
{"formula": "C8H2I3NO4Pb", "space_group": "P3_1", "property": "band gap", "method": {"name": "HSE06, without phonons or spin–orbit coupling, but for the values that name the coupling", "program": "dft", "known_error": "In our tests on 150 semiconductors to which it gave 1 to 4 eV, HSE06 missed the measured gap by 0.3 eV on average, and was up to about 1 eV too narrow in ionic ones."}, "notes": ["The change that spin–orbit coupling makes to the gap is from HSE06 made self-consistent with it.", "If this is a halide perovskite, its gap with the coupling is far too narrow: in our tests by 0.5 eV with germanium, and in static cubic cells by 1.1 to 2.1 with tin and 1.5 with lead."], "structure": {"cell": {"a": 9.342, "c": 12.066}, "sites": [["Pb", "3a", 0.0433, 0.1456, -0.0039], ["C", "3a", 0.1941, 0.0583, 0.2384], ["C", "3a", 0.3744, 0.1765, 0.217], ["C", "3a", 0.3947, 0.2165, 0.866], ["C", "3a", 0.4286, 0.344, 0.2042], ["C", "3a", 0.4907, 0.1249, 0.2128], ["C", "3a", 0.5383, 0.1336, 0.5202], ["C", "3a", 0.5787, 0.3412, 0.8673], ["C", "3a", 0.5962, 0.3045, 0.5233], ["O", "3a", 0.088, 0.0238, 0.1633], ["O", "3a", 0.1535, 0.0006, 0.3349], ["O", "3a", 0.3239, 0.1737, 0.958], ["O", "3a", 0.3312, 0.1704, 0.7717], ["N", "3a", 0.3726, 0.0205, 0.5049], ["H", "3a", 0.0937, 0.4455, 0.8179], ["H", "3a", 0.3139, 0.0549, 0.4485], ["I", "3a", 0.1296, 0.5418, 0.5507], ["I", "3a", 0.1702, 0.7469, 0.882], ["I", "3a", 0.42, 0.3817, 0.5166]], "relaxed_in": "r²SCAN+rVV10", "starting_structure": "a measured one from the Crystallography Open Database"}, "values": {"band_gap_eV": 3.25, "gap_type": "direct", "valence_top_at": "A", "conduction_bottom_at": "A", "least_direct_gap_eV": 3.25, "band_gap_with_spin_orbit_eV": 3.23, "least_direct_gap_with_spin_orbit_eV": 3.23}, "ground_state": {"method": "r²SCAN+rVV10", "program": "dft", "energy_above_hull_meV_per_atom": 302, "band_gap_eV": 2.49, "band_gap_with_spin_orbit_eV": 2.48, "magnetic_order": "none"}, "run_times": {"this_property": ["HSE06 single point with band energies, 2 runs (57 atoms): 36 s (9 k-points, bands at 1 k-point) and 73 s (12 k-points, bands at 2 k-points) on 32 vCPUs (AMD EPYC).", "HSE06+SOC single point with band energies (57 atoms, 9 k-points, bands at 1 k-point): 5.8 min on 32 vCPUs (AMD EPYC).", "Together these used 4.1 vCPU-hours."]}}